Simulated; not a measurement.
{"formula": "AgAuF", "space_group": "P3m1", "property": "plasma frequency and Fermi velocity", "method": {"name": "r²SCAN", "program": "The DFT code and BoltzTraP2 26.3.1", "known_error": "In our tests on 28 metals, its plasma frequencies missed the measured ones by 13% in the median and were mostly too high, most of all in the magnets Fe and FeSn, at 1.7 and 2.6 times the measured."}, "notes": ["BoltzTraP2 interpolated the bands from 512 irreducible k-points. The sums over the Fermi surface are at 300 K, without spin–orbit coupling. The plasma frequency is Drude's, unscreened. All electrons are taken to have one mean free path λ, which isn't calculated. Correlations that make electrons heavier are left out."], "structure": {"cell": {"a": 2.952, "c": 5.942}, "sites": [["Ag", "1a", 0, 0, 0], ["Au", "1b", "1/3", "2/3", 0.378], ["F", "1c", "2/3", "1/3", 0.7227]], "relaxed_in": "r²SCAN", "starting_structure": "a calculated one from the Alexandria database"}, "values": {"plasma_frequency_eV": 4.65, "rms_fermi_velocity_1e5_m_per_s": 10.1, "resistivity_times_mean_free_path_1e-16_ohm_m2": 23.8, "lowest_plasma_frequency_eV": 2.27, "highest_plasma_frequency_eV": 5.47, "resistivity_times_mean_free_path_along_best_axis_1e-16_ohm_m2": 17.3, "resistivity_times_mean_free_path_along_worst_axis_1e-16_ohm_m2": 94.1}, "ground_state": {"method": "r²SCAN", "program": "dft", "energy_above_hull_meV_per_atom": 76, "magnetic_order": "none"}, "notes_on_the_results": {"notes": ["The plasma frequency is 5.47 eV in the ab plane and 2.27 along c, with a root mean square of 4.65. On their own k-mesh, these sums have 0.12 states per eV and atom at the Fermi level.", "The resistivity times λ is 17.3 × 10⁻¹⁶ Ω m² in the ab plane and 94.1 along c, with a harmonic mean of 23.8."]}, "run_times": {"this_property": ["r²SCAN single point with band energies, 3 runs (3 atoms, 1,125 k-points): from 10 s (bands at 198 k-points) to 13 s (bands at 512 k-points) on 4 vCPUs (AMD EPYC), summing to 35 s.", "BoltzTraP2, band interpolation and Boltzmann transport, 2 runs (3 atoms, 2 bands): 5 s (198 irreducible k-points) and 6 s (512 irreducible k-points) on 4 vCPUs (Intel Xeon).", "Together these used 3.1 vCPU-minutes."]}}